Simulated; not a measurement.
{"formula": "La2WN4", "space_group": "Fddd", "property": "electronic permittivity and Born charges", "method": {"name": "HSE06 perturbation theory, with the ions held, on the structure from r²SCAN", "program": "dft", "known_error": "In our tests of HSE06 on 19 crystals without moments, the electronic permittivity was typically 2% from the measured one, and at worst 35% too low."}, "notes": ["The indices and the reflectance, at normal incidence, hold well below the gap and above the vibrations, and the polarisability is by Clausius and Mossotti's relation. A single permittivity is a mean over directions, and the single index and the reflectance follow from the mean electronic permittivity. The principal indices are listed lowest first, and the birefringence is their spread.", "Tensors have x along a and y in the plane of a and b, and a Born tensor is that of the atom at its site's listed position, with a row for each direction of the field.", "The structure's stability wasn't tested in HSE06.", "The values leave out spin–orbit coupling.", "The remaining notes are on the crystal's structure and ground state.", "The gap in r²SCAN is typically 20 to 30% too narrow, by our tests."], "caution": "Some of these results are doubtful; see the notes after them.", "values": {"electronic_permittivity": 6.01, "refractive_index": 2.45, "principal_refractive_indices": [2.426, 2.432, 2.499], "birefringence": 0.074, "reflectance_below_the_gap": 0.177, "electronic_polarisability_Å3_per_formula_unit": 17.8, "electronic_permittivity_tensor": [[5.91, 0, 0], [0, 6.25, 0], [0, 0, 5.88]], "born_charges_e": [{"site": "La", "mean": 4.29, "tensor": [[4.14, 0, -0.35], [0, 3.94, 0], [-0.36, 0, 4.78]]}, {"site": "W", "mean": 3.62, "tensor": [[3.19, 0, 0], [0, 4.97, 0], [0, 0, 2.69]]}, {"site": "N", "mean": -3.05, "tensor": [[-2.87, 1.01, -0.94], [1.16, -3.22, 0.34], [-0.97, 0.28, -3.06]]}]}, "structure": {"origin_choice": 2, "cell": {"a": 6.758, "b": 10.691, "c": 13.222}, "sites": [["La", "16f", 0.125, 0.4369, 0.125], ["W", "8a", 0.125, 0.125, 0.125], ["N", "32h", 0.0324, 0.2631, 0.4477]], "relaxed_in": "r²SCAN", "starting_structure": "a guess, made by putting other elements into another crystal's structure, and relaxing or resizing it with learned potentials"}, "ground_state": {"method": "r²SCAN", "program": "dft", "energy_above_hull_meV_per_atom": 0, "magnetic_order": "none"}, "notes_on_the_results": {"notes": ["Those differ slightly, which adds to the error of any difference between the runs, and can by itself fail a check.", "The field's k-mesh was a little too coarse. So HSE06's response is corrected by two thirds of the change that r²SCAN shows from that mesh to a converged one, since HSE06's electronic permittivity changed by about that share in our tests. Uncorrected, the mean electronic permittivity is 5.89."]}, "run_times": {"this_property": ["HSE06 single point (14 atoms, 16 k-points): 11 s on 16 vCPUs (AMD EPYC).", "HSE06 DFPT permittivity and Born charges with their ground state (14 atoms, 16 k-points): 8.3 min on 16 vCPUs (AMD EPYC).", "r²SCAN DFPT permittivity and Born charges with their ground state (14 atoms, 16 k-points): 1.9 min on 4 vCPUs (Intel Xeon).", "r²SCAN DFPT permittivity and Born charges with their ground state (14 atoms, 75 k-points, further k-points of its own for the field's response): 24 s on 16 vCPUs (AMD EPYC).", "Together these used 2.5 vCPU-hours."]}}